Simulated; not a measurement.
{"formula": "HoAsO4", "space_group": "I4_1/amd", "property": "point defect", "of": {"defect": "interstitial H"}, "method": {"name": "DD-RSH-CAM supercell at one k-point, with the atoms held where r²SCAN left them after a search in PBEsol, and corrected for its size", "program": "VASP 6.6.1, with our DFT code for the band gap and the permittivities, and pydefect 0.10.1 for the correction"}, "notes": ["Charges from +1 to −1 were calculated, in a supercell of 72 atoms whose images lie 9.9 Å apart. There, at one mean-value k-point, away from Γ, VASP relaxed ten defect structures with PBEsol, and then, with r²SCAN, the best at each charge that the defect held. A relaxation stops, often at its first step in the second functional, once it is predicted to gain under 4 meV more in the first or 8 meV in the second, and that gain is counted. One that runs out of steps may have up to 50 meV left. The size correction (after Kumagai and Oba) uses a static permittivity of 8.8 to 10.1 by axis.", "Only its likeliest places were calculated, so a lower one may have been missed. Only the nearest neighbours are listed, so longer bonds may be left out.", "In our tests on nine oxides of Zn, Cd or main-group metals, DD-RSH-CAM's gap was always wider than the measured one, by 0.7 eV on average. So this gap may be too wide, and levels may lie nearer one edge or both than is given.", "The remaining notes are on the crystal's structure and ground state.", "Ho is calculated as trivalent, with its 4f electrons held in the core, so their moment and levels are left out. Its PAW file is pslibrary's, regenerated with an added f projector that was set by agreement with VASP.", "The gap in r²SCAN is usually too narrow, but the 4f levels that are left out, above all Pr's and Tb's, can really lie inside a wide gap, and make the real one narrower still."], "caution": "Some of these results are doubtful; see the notes after them.", "structure": {"origin_choice": 2, "cell": {"a": 7.027, "c": 6.264}, "sites": [["Ho", "4a", 0, 0.75, 0.125], ["As", "4b", 0, 0.25, 0.375], ["O", "16h", 0, 0.068, 0.1995]], "relaxed_in": "r²SCAN", "starting_structure": "a calculated one from the Materials Project"}, "values": {"host_band_gap_eV": 8.12, "stable_charges": [1, -1], "transition_levels": [{"charges": "+1/-1", "above_valence_band_eV": 5.65, "below_conduction_band_eV": 2.47}]}, "ground_state": {"method": "r²SCAN", "program": "our DFT code", "energy_above_hull_meV_per_atom": 0, "magnetic_order_without_4f_moments": "none"}, "notes_on_the_results": {"notes": ["VASP then ran DD-RSH-CAM on four of the defect's structures and on the perfect cell, with the atoms held. Those are the states that were stable in r²SCAN or might become so, and the hybrid hasn't tested any other charge. The valence-band top is the perfect cell's highest level, moved by r²SCAN's step from its k-point to the true top, and the gap of 8.1 eV is DD-RSH-CAM's by our DFT code. The 4f electrons of Ho are held in the core, so any band edge, level or trapping that they would bring is left out. DD-RSH-CAM's share of exact exchange falls from 100% at short range to 30% at long range, which is the inverse of the crystal's electronic permittivity, and is half way between at 0.3 Å.", "As the Fermi level rises through the gap, the defect's charge goes from +1 to −1. (+1/−1) lies 5.65 eV above the valence-band top and 2.47 eV below the conduction-band bottom. It takes more than one electron at once (negative U), and there the charge 0 lies 0.32 eV higher.", "Counting from the valence-band top, the study from r²SCAN's energies, in HSE06's gap of 6.1 eV, has (+1/−1) at 4.11 eV. That puts (+1/−1) 1.96 eV below HSE06's conduction-band bottom.", "At a charge of +1, it has 1 O at 1.05 Å. At a charge of −1, it has 1 O at 0.98 Å, and one O atom has moved 0.9 Å towards it.", "At a charge of −1, DD-RSH-CAM leaves a force of 1.5 eV/Å, net of any in the perfect cell, on an atom, so that state might gain up to some tenths of an eV by relaxing.", "In r²SCAN the lowest state at a charge of −1 came from the proton's own structure, and lies 0.72 eV below the best from the other starting structures. From +1 to that state the H stays bonded to O, and one As–O bond lengthens from 1.79 to 2.36 Å.", "The remaining notes are on the crystal's structure and ground state.", "Only estimates put some other structures of this formula higher, so one may still be lower. They rest partly on a stored DFT result in our DFT code's r²SCAN+rVV10, shifted by a fit to the scale of our DFT code's r²SCAN, and partly on a structure that a learned potential relaxed, and DFT didn't."], "on_the_method": {"known_error": "This sort of defect wasn't checked systematically, but donors' levels deeper than 0.1 eV were 0.4 eV from measured ones on average, and anion vacancies' 0.2 eV."}}, "run_times": {"this_property": ["Our DFT code, r²SCAN DFPT permittivity and Born charges with their ground state (12 atoms, 4×4×4 k-mesh, 4×4×4 k-mesh for the field's response in a reduced basis, 8×8×8 k-mesh for the sum of the electric susceptibility): 1.9 min on 4 vCPUs (Intel Xeon 6975P-C).", "Our DFT code, RPA@r²SCAN dielectric matrix at one q-point with its ground state (12 atoms, 4 k-points, 645 empty bands, 150 eV screening cutoff): 8 s on 16 vCPUs (AMD EPYC).", "Our DFT code, DD-RSH-CAM single point (12 atoms, 32 k-points): 15 s on 16 vCPUs (AMD EPYC).", "Our DFT code, DD-RSH-CAM's screened stand-in single point with band energies (12 atoms, 32 k-points, bands at 2 k-points): 29 s on 16 vCPUs (AMD EPYC).", "Our DFT code, r²SCAN single point (12 atoms, 4×4×4 k-mesh): 6 s on 4 vCPUs (AMD EPYC).", "Our DFT code, HSE06 single point with band energies (12 atoms, 32 k-points, bands at 2 k-points): 26 s on 16 vCPUs (AMD EPYC).", "Our DFT code, r²SCAN single point with band energies (12 atoms, 5×5×5 k-mesh, bands at 4 k-points): 6 s on 4 vCPUs (AMD EPYC).", "Our DFT code, r²SCAN DFPT Γ-point phonons, permittivity and Born charges with their ground state (12 atoms, 4×4×4 k-mesh, 4×4×4 k-mesh for the field's response in a reduced basis, 8×8×8 k-mesh for the sum of the electric susceptibility): 3.0 min on 16 vCPUs (AMD EPYC).", "pydefect, finite-size charge corrections, 14 runs: 2 to 3 s each on 4 vCPUs (AMD EPYC), summing to 37 s.", "Its runs, timed or not, include those on the perfect crystal, and the semilocal search for the defect's structures."]}}